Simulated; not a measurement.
{"formula": "Rb2PdI2Br2", "space_group": "Pmm2", "property": "refractive index and optical absorption", "method": {"name": "r²SCAN+rVV10 by independent particles, moved to HSE06's gap, without excitons, local fields, phonons or spin–orbit coupling", "program": "dft", "known_error": "In our tests on 54 crystals with direct gaps over 1.2 eV, it missed the refractive index measured below the gap by 3% on average, while Abbe numbers were about a quarter too high, and absorption near the edge was often only half the measured."}, "notes": ["If p, d or f levels of I form a band edge, spin–orbit coupling mixes them, which can brighten a weak or forbidden transition, though not one that parity forbids, and can shrink the spread between polarisations.", "The onsets share the error of HSE06's gap. In our tests on nine compounds of Pd, Pt or Ir without moments, none an oxide, fluoride or chloride, HSE06 missed the measured gap by 0.3 eV on average, either way.", "Coordinates of k are in the reciprocal axes of the conventional cell.", "The remaining notes are on the crystal's structure and ground state.", "In our tests on compounds of Rh, Ir, Pd, Pt or Au with oxygen or a halogen, the gap in r²SCAN+rVV10 was typically 30 to 50% narrower than HSE06's, which may itself be too wide.", "With spin–orbit coupling a gap in r²SCAN+rVV10 is usually too narrow, so it needn't be nearer the real one than the gap without."], "caution": "Some of these results are doubtful; see the notes after them.", "structure": {"cell": {"a": 4.578, "b": 7.801, "c": 7.794}, "sites": [["Rb", "1a", 0, 0, 0], ["Rb", "1b", 0, 0.5, 0.4391], ["Pd", "1c", 0.5, 0, 0.4709], ["I", "2h", 0.5, 0.2363, 0.7071], ["Br", "2h", 0.5, 0.2262, 0.2439]], "relaxed_in": "r²SCAN+rVV10", "starting_structure": "a calculated one from the Open Quantum Materials Database"}, "values": {"refractive_index_at_long_wavelengths": 1.89, "electronic_permittivity": 3.58, "refractive_index_at_589_nm": 2.0, "refractive_index_at_589_nm_by_polarisation": {"along a": 1.72, "along b": 2.15, "along c": 2.11}, "birefringence_at_long_wavelengths": 0.31, "birefringence_at_589_nm": 0.43, "abbe_number": null, "onset_of_direct_absorption_at_1_per_μm_eV": 2.8, "onset_above_band_gap_eV": 0.9, "onset_of_direct_absorption_at_10_per_μm_eV": 3.05, "direct_absorption_at_589_nm_per_μm": 0, "efficiency_of_an_ideal_solar_cell_0.5_μm_thick_by_direct_absorption_percent": 5.2}, "ground_state": {"method": "r²SCAN+rVV10", "program": "dft", "energy_above_hull_meV_per_atom": 46, "magnetic_order": "none"}, "notes_on_the_results": {"notes": ["Every transition is moved up by 0.94 eV, which makes the least direct gap 2.17 eV, as in HSE06. The band gap in HSE06 is 1.90 eV, and without phonons nothing is absorbed between the two.", "The transition across r²SCAN+rVV10's least direct gap, at the zone-boundary point k = (0, 0.5, 0.5), is forbidden or nearly so: its Kane energy 2|p|²/m is under 0.01 eV. The first transition at that point whose mean Kane energy is 1 eV or more lies 1.59 eV higher.", "Direct absorption that is under 1 per μm, but can still matter in a thick piece, begins at the least direct gap of 2.17 eV.", "Some polarisation reaches 1 per μm at 2.70 eV, and at 5.30 eV all of them do, a spread of 2.60 eV. By axis, it is first reached at 5.30 eV along a, 2.70 eV along b and 2.83 eV along c.", "Up to 9 eV, the mean ε₂, smoothed by 0.1 eV, has peaks of 1.8 at 3.1 eV, 2.8 at 3.8 eV and 3.0 at 4.8 eV.", "The mean index rises by 0.1271 from 656 to 486 nm, for an Abbe number of 7.9, which doesn't count, since the crystal absorbs at or near those wavelengths.", "Sunlight (AM1.5G) offers 17.0 mA/cm² above the band gap of 1.90 eV, of which a film 500 nm thick on a mirror, with no reflection at its front, absorbs 3.6 by direct transitions. With only the radiative loss of a perfect absorber with that gap, a film's efficiency would be 5.2%.", "Spin–orbit coupling, which is left out, narrows the least direct gap by 0.11 eV, and may move the onsets by as much. The absorption at 589 nm could then be much stronger."]}, "run_times": {"this_property": ["HSE06 single point with band energies (7 atoms, 54 k-points, bands at 10 k-points): 36 s on 16 vCPUs (Intel Xeon).", "r²SCAN+rVV10 single point with independent-particle optics (7 atoms, 54 k-points, 94 bands, k·p interpolation between the k-points): 65 s on 4 vCPUs (Intel Xeon).", "r²SCAN+rVV10 single point with independent-particle optics (7 atoms, 54 k-points, 1 k-point for the optics, 18 empty bands): 31 s on 4 vCPUs (Intel Xeon).", "Together these used 16 vCPU-minutes."]}}